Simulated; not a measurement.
{"formula": "Sn2SiS4", "space_group": "P2_1/c", "property": "relaxed structure and formation energy", "method": {"name": "r²SCAN+rVV10", "program": "dft", "known_error": "On crystals of molecules or chains in our tests, it missed measured formation enthalpies by 0.07 eV per atom and volumes by 3% on average. Its competing phases and elements may have used any of our builds. Put on one zero, their energies agreed within 0.13 meV per atom in nine of ten, but about one magnetic run in fifty ended in another state."}, "notes": ["A learned potential took the relaxation's first steps, and DFT finished it. No distortion of lower symmetry was looked for, except any that an order of spins or orbitals brings, so the crystal may be unstable against one.", "The values with spin–orbit coupling rest on a further run, with no atom moved. All the others leave it out.", "The hull is built from a list of measured and predicted phases of these elements, in the same method. Most of those were relaxed by a learned potential and then loosely by DFT, which in a few left the potential's cell as it was.", "A label such as Sn1 counts that element's sites, in the structure's order.", "The formation energy is relative to grey Sn, diamond Si and orthorhombic S₈.", "The relaxed crystal is itself among the listed phases, one from the Materials Project.", "The gap in r²SCAN+rVV10 is typically 20 to 30% too narrow, by our tests."], "values": {"formation_energy_eV_per_atom": -0.619, "energy_above_hull_meV_per_atom": 6, "cohesive_energy_eV_per_atom": 4.06, "band_gap_eV": 2.17, "gap_is_direct": false, "least_direct_gap_eV": 2.28, "density_g_per_cm3": 3.83, "volume_Å3_per_atom": 24.41, "magnetic_order": "none", "formation_energy_with_spin_orbit_eV_per_atom": -0.612, "band_gap_with_spin_orbit_eV": 2.15, "least_direct_gap_with_spin_orbit_eV": 2.26, "dimensions_of_bonding": 1, "is_polar": false, "nearest_neighbours_Å": {"Si–S": 2.1, "Sn–S": 2.65}, "neighbours": {"Sn1": "6 S at 2.65 to 3.39 Å [1 more S at 3.69 Å]", "Sn2": "5 S at 2.65 to 3.17 Å [1 more S at 3.37 Å]", "Si": "4 S at 2.10 to 2.15 Å [SiS₄ tetrahedron, angles 104 to 116°]", "S1 and S4": "1 Si at 2.10 to 2.11 Å and 2 Sn (1 at 2.65 and 1 at 3.12 to 3.17 Å)", "S2": "1 Si at 2.15 Å and 3 Sn (1 at 2.68, 1 at 2.82 and 1 at 3.33 Å)", "S3": "1 Si at 2.14 Å and 3 Sn (1 at 2.70, 1 at 2.78 and 1 at 3.08 Å)"}, "shortest_distances_of_other_pairs_Å": {"Sn–Si": 3.31, "Sn–Sn": 3.76}, "lowest_mixture_of_other_formulas": [{"formula": "SnSiS3", "space_group": "P2_1/c", "share_of_atoms": 0.714, "formation_energy_eV_per_atom": -0.666, "structure_is_by_analogy": true}, {"formula": "SnS", "space_group": "Pnma", "share_of_atoms": 0.286, "formation_energy_eV_per_atom": -0.522, "structure_is_from": "the Materials Project"}], "energy_above_that_mixture_meV_per_atom": 6}, "measured": ["Measured: band gap 2.0 eV (monoclinic).", "Measured: density 3.869 g/cm³ (monoclinic, X-ray density)."], "structure": {"cell": {"a": 8.238, "b": 8.309, "c": 11.225, "beta": 117.19}, "sites": [["Sn", "4e", 0.0059, 0.2409, 0.3932], ["Sn", "4e", 0.4503, 0.1519, 0.6955], ["Si", "4e", 0.2946, 0.7152, 0.48], ["S", "4e", 0.0652, 0.6313, 0.9139], ["S", "4e", 0.2469, 0.5364, 0.599], ["S", "4e", 0.3037, 0.6199, 0.3058], ["S", "4e", 0.4516, 0.1792, 0.3961]], "relaxed_in": "r²SCAN+rVV10", "before_relaxation": {"source": "a calculated one from the Materials Project", "space_group": "P2_1/c", "cell": {"a": 8.338, "b": 8.465, "c": 11.339, "beta": 116.74}, "sites": [["Sn", "4e", 0.0055, 0.2438, 0.3912], ["Sn", "4e", 0.4498, 0.1544, 0.6967], ["Si", "4e", 0.2935, 0.7129, 0.48], ["S", "4e", 0.0662, 0.6346, 0.9161], ["S", "4e", 0.248, 0.5365, 0.6], ["S", "4e", 0.3008, 0.6197, 0.3054], ["S", "4e", 0.4544, 0.1814, 0.399]]}}, "notes_on_the_results": {"notes": ["Through its 6 S, Sn1 shares edges with 3 Sn and 2 Si, and corners with 6 Sn (Sn–S–Sn 107 to 152°) and 2 Si. Through its 5 S, Sn2 shares edges with 3 Sn and 1 Si, and corners with 2 Sn (Sn–S–Sn 110 to 152°) and 3 Si. Through its 4 S, Si shares edges with 3 Sn, and corners with 5 Sn.", "The strongest bonds, judged by their lengths, form chains, and the shortest contact between those is Sn–S at 3.08 Å.", "Another structure of this formula, one built by analogy with a form of Pb₂SiSe₄, in space group P2_1/c too, lies 2 meV per atom below the crystal, which counts as a tie, and its volume is about 3% larger.", "No moments survive from a start with parallel spins.", "The band gap is indirect, from a point near k = (0.56, 0.06, −0.17) to a point near k = (0.41, 0.39, 0.14). At their nearest, the two edges' k-points lie 0.25 Å⁻¹ apart. The least direct gap lies at a point near k = (0.45, 0.25, 0.1). Here k is in the reciprocal axes of the conventional cell."]}, "run_times": {"relaxation_and_ground_state": ["r²SCAN+rVV10 single point, 2 runs (28 atoms): 16 s (12 k-points) and 25 s (18 k-points, spin-polarised) on 4 vCPUs (Intel Xeon 6975P-C).", "r²SCAN+rVV10 relaxation (28 atoms, 18 k-points, 9 steps): 74 s on 4 vCPUs (Intel Xeon 6975P-C).", "r²SCAN+rVV10 relaxation (28 atoms, 60 k-points, 2 steps): 3 s on one H100 GPU.", "r²SCAN+rVV10 single point with band energies (28 atoms, 18 k-points, bands at 52 k-points): 3 s on one H100 GPU.", "r²SCAN+rVV10 single point with band energies, 3 runs (28 atoms, 18 k-points): from 34 s (bands at 25 k-points) to 65 s (bands at 29 k-points) on 4 vCPUs (Intel Xeon), summing to 2.2 min.", "r²SCAN+rVV10 single point with band energies (28 atoms, 18 k-points, bands at 15 k-points): 21 s on 16 vCPUs (Intel Xeon Platinum 8259CL).", "r²SCAN+rVV10+SOC single point with band energies (28 atoms, 12 k-points, bands at 16 k-points): 58 s on 16 vCPUs (AMD EPYC).", "Together these used 38 vCPU-minutes and 7 s of an H100."]}}